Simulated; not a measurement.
{"material": "amorphous SiO₂/largely crystalline HfO₂ with an oxide layer of 50% Dy and 50% Zr, at 10.9×10¹⁴ cations/cm²", "family": "thinner and thicker dipole layers between amorphous silica and largely crystalline hafnia", "design": {"dopant": "Dy", "codopant": "Zr", "share": 50, "cations": 12}, "added_cations_1e14_per_cm2": {"Dy": 5.44, "Zr": 5.44}, "method": "Learned potentials made this structure. NEP89 quenched the two films, and PET-MAD relaxed them, and then, with every mass set to 25 u, melted the middle of the stack at 5000 K, held it at 3200 K for 4.5 ps, cooled it to 1400 K in 9 ps and then to 100 K, and relaxed it. r²SCAN in our DFT code at 500 eV (PAW, Γ point, dipole correction) then relaxed it for up to 12 steps, towards 0.12 eV/Å. Atoms tagged 0 stayed where the potentials put them, and those tagged 2 moved as one body. The undoped stacks' and crystalline oxides' values were calculated beforehand in our DFT code, with the same PAW files. A threshold shift is the vacuum step of a blank, which is the same stack with a layer of HfO₂, less this stack's. The learned potential is poor for open 4f shells, so it melted Y in place of Dy, and only the DFT relaxation tells the two apart. There Dy is trivalent, with its 4f electrons held in the core, so their levels are left out of the gap. The blank's layer has as many cations as this one. What HSE06 adds to the blank is taken from a blank with eight. No cell was tested for whether bonds still join the silica to the hafnia.", "check_against_measurements": {"summary": "At these doses this method failed its check, on La, Al and Y. With 4 cations their shifts from the blank were 0.165 V off (root mean square), where predicting no shift gives 0.166, and with 12 they were 0.37 V off, against 0.29. From the stack with no layer, which wasn't the check's zero, they were 0.05 and 0.20 V off. At both doses the three came out in the measured order, and differences between them were 0.04 and 0.31 V off, against 0.26 and 0.47 for predicting none. The measured values were interpolated or scaled from other doses. The other elements, and the gap, thickness and energy, are unchecked.", "properties": {}}, "limits": "There is no silicon channel, gate metal or fixed charge, and the layer was put at the interface by hand. The potentials have no explicit long-range electrostatics. PET-MAD's energies favour large dipoles more than r²SCAN's do, so it probably exaggerates differences between layers. The slab's free faces can set its gap. The melt's height is fixed by an assumed volume for each oxide, which the added thickness mostly repeats.", "caution": "Some of these results are doubtful; see the notes after them.", "zero_of_the_shifts": "The blank only adds HfO₂ to HfO₂, which should shift nothing, yet its vacuum step lies 0.41 ± 0.05 V from that of the stack with no layer, for an unknown cause. So the zero of these shifts is unsure by about that much, and those from the blank were mostly more negative than the measured ones. This layer's mean shift is negative from the blank and positive from the stack with no layer, so the calculation doesn't show which way it moves a threshold.", "cells": 128, "threshold_shift_V": {"mean": -0.297, "standard_error": 0.068}, "added_thickness_angstrom": {"mean": 3.846, "standard_error": 0.02}, "slab_gap_r2SCAN_plus_HSE06_opening_eV": {"mean": 5.016, "standard_error": 0.034}, "energy_per_cation_from_crystalline_oxide_eV": {"mean": 0.115, "standard_error": 0.019}, "single_cells_shifts_V": [0.45, 0.87, 0.14, 1.63, -0.32, -0.86, 0.31, -0.05, 0.33, 0.33, -1.3, -0.19, 0.75, -0.07, 0.24, -1.5, -0.13, -0.35, -1.85, -1.64, 0.06, -0.3, 0.1, 0.58, -0.78, 1.77, -0.64, 0.01, -0.46, 0.76, -0.59, -0.1, -0.57, -0.54, -1.13, 1.23, -0.4, 0.04, -1.35, -0.88, -0.74, -1.71, -0.46, -0.46, -0.83, -1.35, 0.53, -0.22, -0.53, 0.65, -0.52, -0.12, -0.78, 0.67, -0.86, -0.88, 1.55, 0.86, 0.58, -1.22, 0.08, -0.51, -0.06, -1.65, -0.93, -0.05, -0.7, -0.17, -0.49, 0.5, -0.36, -0.31, -0.27, -2.51, -0.12, -1.28, -0.78, 0.23, -0.35, 0.92, 0.73, -0.74, 0.16, -0.26, 0.42, 0.78, -0.08, -0.7, -0.47, -1.6, -0.39, -0.6, -0.9, -1.63, -0.17, -0.62, -0.15, -0.69, -1.15, 0.65, -1.31, -0.72, -0.37, -0.01, -0.02, -0.4, -0.33, 0.23, -0.4, 0.41, -3.01, 0.07, -0.38, 0.15, 0.11, -0.33, 0.67, 0.7, -0.64, -0.75, 0.22, 0.36, -0.62, -0.66, -0.69, -1.26, -0.04, -0.5], "report": "Means over 128 cells, each ± its standard error. Learned potentials melted, quenched and relaxed them, and r²SCAN relaxed their middles further.\nThreshold shift from the blank: −0.30 ± 0.07 V. Single cells scatter by 0.77 V, with quartiles of −0.71, −0.33 and +0.15 V.\nThat is a dipole of −0.07 ± 0.02 D for each added cation, counted positive where the hafnia's side is positive.\nFrom the stack with no layer, the shift would be +0.11 ± 0.07 V. At this dose that zero came nearer the measurements, on the three elements that were compared. The two zeros give opposite signs here.\nFormal ionic charges on the same atoms, with no electronic screening, would give −0.52 ± 0.36 V from the blank.\nIn 4 of the cells, HSE06 at fixed atoms moves the shift by +0.02 ± 0.01 V. That isn't included.\nMeasured with Dy alone, in other stacks: about −0.25 V from a 1 nm cap, of which an unknown share reached the interface (Van Elshocht et al., Journal of Vacuum Science and Technology B 27, 209, 2009).\nNo measured shift was compared for Zr.\nDy: effective coordination number 5.5, with Dy–O bonds of 2.27 Å. Of its oxygens, 36% also bind Si and 46% Hf. Its depths have a standard deviation of 2.2 Å.\nZr: effective coordination number 5.2, with Zr–O bonds of 2.08 Å. Of its oxygens, 30% also bind Si and 47% Hf. Its depths have a standard deviation of 2.0 Å.\nAgainst the stack with no layer, Si–O–Si bridges change by −2.7 ± 0.2 a cell, and oxygens on just one Si by +5.4 ± 0.4. Against the blank, whose HfO₂ itself opens about two bridges, they change by −0.3 ± 0.2 and +0.6 ± 0.4.\nThickness added to the stack with no layer: +3.85 ± 0.02 Å. The melt was held 4.03 Å taller, by an assumed 37.0 Å³ for each added cation with its oxygen, so this thickness mostly repeats an input.\nGap of the whole slab: 5.02 ± 0.03 eV, against 5.10 in the blank. It is r²SCAN's mean of 3.96 eV, plus the 1.05 eV that HSE06 adds in 4 of the cells.\nIn r²SCAN the highest filled state lies 95% on O, with 20% in the two unmelted outer layers. In r²SCAN the lowest empty state lies 40% on O, 38% on Hf, 19% on Zr, with 50% in the two unmelted outer layers. A state's shares are as our DFT code divides it among the atoms, and another division would give other shares.\nEnergy to take in a cation from Dy₂O₃ (space group 206, relaxed in r²SCAN in VASP) and ZrO₂ (space group 14, relaxed in r²SCAN in VASP): +0.12 ± 0.02 eV. It includes what the fast quench leaves in the glass.\nThe learned potential is poor for open 4f shells, so it melted Y in place of Dy, and only the DFT relaxation tells the two apart. There Dy is trivalent, with its 4f electrons held in the core, so their levels are left out of the gap.\nThe blank's layer has as many cations as this one. What HSE06 adds to the blank is taken from a blank with eight. No cell was tested for whether bonds still join the silica to the hafnia.\nr²SCAN's root mean square force on the melted atoms was 0.16 eV/Å before it relaxed them. The largest force left in a cell has a median of 0.11 eV/Å, and is at most 2.32.", "notes_on_the_results": {"known_limit": "Where our DFT code holds a lanthanide's 4f shell in the core, it uses pslibrary's PAW files with an added f projector. That projector was set by agreement with VASP, so a repeat in VASP isn't wholly independent. "}, "run_times": ["melt and quench of 2 cells with the learned potential PET-MAD, 64 runs (177 atoms): 2,281 to 5,021 s each on 4 vCPUs (AMD EPYC, Intel Xeon).", "r²SCAN relaxation in our DFT code, 128 runs (177 atoms): 111 to 1,542 s each on 16 vCPUs (AMD EPYC, Intel Xeon).", "HSE06 single point in our DFT code, 4 runs (177 atoms): 526 to 774 s each on 16 vCPUs (AMD EPYC)."]}